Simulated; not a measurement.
{"material": "amorphous Y₅₅Hf₄₅ oxynitride with 27% N", "nominal_atomic_percent": {"Hf": 17.86, "N": 16.28, "O": 44.03, "Y": 21.83}, "how_its_cells_were_made": "The learned potential PET-MAD-S 1.6 cooled 6 melts of about 101 atoms (starting temperature 4400 to 4500 K) at 96 to 290 K/ps, with its pressure corrected to DFT's, to 45% of their starting temperature, and then to 300 K in a few ps. VASP, in r²SCAN+rVV10 without spin, then relaxed each glass's atoms and volume at 0 K. Springs kept the hot anions from pairing. So fast a quench leaves more disorder than a real glass has, and the composition may really crystallise or unmix.", "cell": "Number 4 of 6. One cell's values scatter about the glass's.", "atoms_in_the_cell": {"Hf": 18, "N": 17, "O": 42, "Y": 21}, "structure": {"method": "A learned potential's quench, last relaxed in r²SCAN+rVV10 by our DFT code.", "cubic_cell_side_angstrom": 11.076, "positions_angstrom": {"Hf": [[8.45, 2.21, 5.54], [7.52, 8.4, 4.1], [1.0, 3.12, 2.18], [2.58, 1.06, 4.56], [7.57, 0.51, 8.92], [1.28, 0.24, 11.02], [3.87, 0.93, 1.54], [1.72, 3.17, 9.94], [9.45, 1.11, 0.17], [8.52, 3.73, 2.25], [3.58, 3.53, 7.12], [8.97, 8.72, 1.12], [10.92, 6.01, 0.27], [8.91, 6.67, 6.56], [6.44, 4.96, 7.43], [0.92, 8.78, 1.73], [2.8, 8.58, 10.36], [5.07, 6.44, 4.93]], "N": [[9.73, 7.34, 10.49], [6.0, 6.61, 8.72], [1.47, 7.23, 0.28], [2.91, 1.61, 10.85], [8.55, 1.74, 1.84], [10.68, 10.04, 0.52], [3.9, 2.14, 5.59], [8.37, 9.77, 2.82], [5.17, 3.79, 8.58], [8.3, 2.19, 9.89], [4.04, 11.06, 3.61], [6.81, 9.59, 5.45], [1.59, 10.17, 9.17], [7.23, 7.72, 0.75], [6.91, 6.65, 5.87], [0.22, 1.51, 1.29], [2.51, 10.04, 1.02]], "O": [[4.4, 10.4, 7.1], [9.34, 3.41, 4.14], [9.55, 0.51, 5.22], [5.73, 7.65, 3.35], [0.04, 4.79, 9.55], [6.8, 1.8, 4.34], [10.54, 5.67, 6.04], [2.58, 4.6, 8.83], [4.4, 9.39, 9.46], [4.96, 4.67, 5.94], [4.68, 4.81, 0.45], [0.77, 1.99, 4.01], [0.41, 9.55, 3.52], [0.13, 1.88, 9.67], [2.03, 4.58, 6.33], [1.11, 7.73, 6.29], [7.79, 3.53, 6.84], [2.97, 2.4, 2.72], [1.71, 11.02, 6.03], [4.21, 7.6, 0.59], [9.68, 10.94, 8.35], [5.5, 2.11, 1.66], [10.39, 7.42, 2.05], [8.13, 10.56, 10.95], [8.47, 5.47, 8.19], [1.76, 4.23, 0.63], [7.42, 0.86, 6.94], [1.13, 4.94, 3.35], [9.31, 7.98, 4.98], [9.5, 8.17, 7.64], [5.32, 10.46, 1.31], [10.27, 4.38, 1.5], [7.19, 9.59, 8.6], [6.88, 4.55, 3.13], [4.32, 5.37, 3.29], [2.27, 7.71, 3.0], [4.09, 7.77, 5.94], [5.79, 0.88, 9.77], [2.4, 2.09, 8.14], [2.67, 7.41, 8.67], [7.53, 4.64, 0.47], [10.38, 2.61, 6.79]], "Y": [[0.35, 7.31, 4.35], [5.76, 8.48, 7.38], [1.18, 6.0, 7.74], [6.93, 0.43, 2.49], [9.49, 3.52, 8.57], [8.78, 10.0, 6.49], [4.08, 9.02, 2.59], [7.81, 6.37, 10.1], [6.06, 3.03, 10.68], [4.21, 5.8, 9.67], [6.15, 9.33, 10.71], [2.54, 9.12, 6.94], [0.31, 3.86, 5.16], [5.54, 0.37, 5.63], [6.03, 6.01, 1.69], [3.84, 0.47, 8.93], [2.77, 5.85, 1.82], [10.34, 0.27, 3.2], [5.04, 3.28, 3.72], [10.49, 9.12, 9.38], [0.49, 0.89, 7.61]]}}, "density": {"method": "The volume that VASP's r²SCAN+rVV10 gave after the learned potential's quench.", "known_error": "It was 4% from the measured density (root mean square) in 45 oxide glasses and dense films.", "g_per_cm3": 7.32}, "thermal_conductivity": {"method": "Calculated by the harmonic theory of Allen and Feldman, in r²SCAN+rVV10 without spin, by our plane-wave PAW DFT code. That relaxed the cell's atoms again at its volume, to 0.003 eV/Å, and found its force constants by perturbation theory, at 500 eV and Γ. They were interpolated to 4×4×4 wavevectors, with the long-ranged forces of the Born charges. A mode's diffusivity sums its couplings to the others by the heat flux, and we gave that sum's delta function a Gaussian's standard deviation of 1.1 meV, which is four spacings of the lower half of the modes. The modes have Bose–Einstein statistics, and the structure is frozen at every temperature. Anharmonicity, the long free paths of sound waves, any electrons' heat and a film's interfaces are left out.", "known_error": "It usually reads low, and it failed its check on films. For about 55 bulk oxide glasses at room temperature, it gave a median 0.8 of the measured value, and 0.65 to 1.1 for eight in ten. About a quarter of those were measured as diffusivities, which we multiplied by our own heat capacities. For 19 oxide and nitride films the median was 0.8 too, but that range was 0.5 to 1.6, and it predicted the changes between one laboratory's films no better than assuming none. In–Zn and In–Ga–Zn oxides read 0.45 to 0.75, and no oxide of Hf or Zr could be checked. Other temperatures are nearly unchecked, and the cold values can be much lower still, as Si₃N₄'s was at 100 K.", "cautions": ["Some of these results are doubtful; see the notes after them."], "at_300_k_w_per_m_k": 0.842, "along_x_y_and_z_at_300_k_w_per_m_k": [0.891, 0.851, 0.784], "by_temperature_w_per_m_k": {"100 K": 0.446, "150 K": 0.604, "200 K": 0.714, "250 K": 0.79, "300 K": 0.842, "400 K": 0.905, "500 K": 0.939, "600 K": 0.96}, "notes_on_the_results": {"cautions": ["In this cell, the Bragg reflections are near or over our limit for a glass, so there may be some crystalline order."]}}, "dielectric_response": {"method": "Perturbation theory in r²SCAN+rVV10 by our DFT code, on a shifted 2×2×2 mesh, with the ions' part from the harmonic modes at Γ. One soft mode can dominate that part in a cell.", "known_error": "These weren't themselves checked against measurements. In 356 oxide cells both constants were a median 2% above those of a method in VASP, whose static constant erred by about 25% against measured oxides. That one was 1.6 to 1.8 times too high for five of nine films with much La or Zr, and only 0.4 to 0.6 of the four highest measured constants, those of Nb₂O₅, SrTa₂O₆, LaLuO₃ and a bismuth borate.", "electronic_dielectric_constant": 4.95, "static_dielectric_constant": 22.1, "mean_born_charges_e": {"Hf": 4.58, "N": -3.17, "O": -2.6, "Y": 3.84}}, "notes_on_the_results": {"remarks": ["1 of the 6 melts showed Bragg peaks at first, and ended amorphous only when cooled again, faster."]}, "run_times": ["r²SCAN+rVV10 relaxation, perturbation theory with a field and Allen–Feldman sums in our DFT code (98 atoms): 808 s on 16 vCPUs (AMD EPYC)."]}